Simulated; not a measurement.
{"formula": "KTl2TcBr8", "space_group": "P2/m", "property": "relaxed structure and formation energy", "method": {"name": "r²SCAN+rVV10", "program": "our DFT code"}, "notes": ["A learned potential took the relaxation's first steps, and DFT finished it. No distortion of lower symmetry was looked for, except any that an order of spins or orbitals brings, so the crystal may be unstable against one.", "The values with spin–orbit coupling rest on a further run, with no atom moved and the spins started along c. All the others leave it out. In our tests on six compounds, our DFT code and VASP differed by 0.01 eV per atom on average in the coupling's effect on the formation energy.", "The hull is built from a list of measured and predicted phases of these elements, in the same method. Most of those were relaxed by a learned potential and then loosely by DFT, which in a few left the potential's cell as it was.", "In our tests the cohesive energies of 22 transition metals missed by 0.4 eV per atom on average, and a compound carries its elements' errors in proportion.", "Without spin–orbit coupling, which lowers free atoms of Tl, Pb, Bi and Po, the cohesive energy is too high.", "The density takes Tc's mass number as 98.", "The states at the Fermi level are averaged over about 0.1 eV.", "A label such as Br1 counts that element's sites, in the structure's order.", "The formation energy is relative to bcc K, hcp Tl, hcp Tc and solid Br₂.", "Our list of phases has no other structure of this formula, so none was compared.", "Technetium has no stable isotope, so this crystal is radioactive.", "Without a U, r²SCAN+rVV10 can turn an insulating oxide or halide with moments into a metal.", "r²SCAN+rVV10 can give a metal moments that are too large, or that the real one lacks, and can choose the wrong order."], "values": {"formation_energy_eV_per_atom": -0.865, "energy_above_hull_meV_per_atom": 100, "cohesive_energy_eV_per_atom": 2.88, "band_gap_eV": 0.0, "states_at_fermi_level_per_eV_per_atom": 0.29, "unenhanced_sommerfeld_coefficient_mJ_per_K2_per_mol_of_atoms": 0.69, "density_g_per_cm3": 5.03, "volume_Å3_per_atom": 32.58, "magnetic_order": "ferromagnetic", "kind_of_order_is_decided_in_this_method": true, "net_moment_μB_per_formula_unit": 2.03, "formation_energy_with_spin_orbit_eV_per_atom": -0.84, "band_gap_with_spin_orbit_eV": 0.0, "states_at_fermi_level_with_spin_orbit_per_eV_per_atom": 0.3, "dimensions_of_bonding": 3, "is_polar": false, "nearest_neighbours_Å": {"Tc–Br": 2.49, "Tl–Br": 2.99, "K–Br": 3.33}, "neighbours": {"K": "8 Br (2 at 3.33, 4 at 3.34 and 2 at 4.01 Å)", "Tl": "6 Br (2 at 2.99, 2 at 3.14 and 2 at 3.17 Å) [TlBr₆ octahedron, angles 68 to 99°]", "Tc": "6 Br (2 at 2.49 and 4 at 2.53 Å) [TcBr₆ octahedron]", "Br1": "2 Tl at 2.99 Å (98° apart) and 2 K at 3.33 and 4.01 Å", "Br2": "1 Tc at 2.49 Å and 2 Tl at 3.17 Å", "Br3": "1 Tc at 2.53 Å, 1 Tl at 3.14 Å and 1 K at 3.34 Å"}, "lowest_mixture_of_other_formulas": [{"formula": "Tl2TcBr6", "space_group": "Fm-3m", "share_of_atoms": 0.562, "formation_energy_eV_per_atom": -0.815, "structure_is_from": "OQMD"}, {"formula": "KTlBr4", "space_group": "Pnna", "share_of_atoms": 0.25, "formation_energy_eV_per_atom": -1.072, "structure_is_from": "the Materials Project"}, {"formula": "K2TcBr6", "space_group": "P2_1/c", "share_of_atoms": 0.188, "formation_energy_eV_per_atom": -1.272, "structure_is_by_analogy": true}], "energy_above_that_mixture_meV_per_atom": 100}, "structure": {"cell": {"a": 6.213, "b": 9.203, "c": 7.407, "beta": 112.59}, "sites": [["K", "1a", 0, 0, 0], ["Tl", "2k", 0, 0.2452, 0.5], ["Tc", "1b", 0, 0.5, 0], ["Br", "2m", 0.3047, 0, 0.7163], ["Br", "2n", 0.2398, 0.5, 0.7973], ["Br", "4o", 0.2594, 0.3064, 0.2178]], "relaxed_in": "r²SCAN+rVV10", "before_relaxation": {"source": "a calculated one from the Alexandria database", "space_group": "P2/m", "cell": {"a": 6.599, "b": 9.258, "c": 7.692, "beta": 110.95}, "sites": [["K", "1a", 0, 0, 0], ["Tl", "2k", 0, 0.2467, 0.5], ["Tc", "1b", 0, 0.5, 0], ["Br", "2m", 0.2794, 0, 0.7153], ["Br", "2n", 0.2357, 0.5, 0.8066], ["Br", "4o", 0.2386, 0.3082, 0.2105]]}}, "notes_on_the_results": {"notes": ["Through its 6 Br, Tl shares edges with 2 Tl and 2 Tc. Through its 6 Br, Tc shares edges with 4 Tl. That count leaves out K.", "The crystal's strongest bonds, judged by their lengths, formed layers before its relaxation, and now form a three-dimensional network. A bond that joins them, K–Br, has shortened from 4.47 to 4.01 Å."], "on_the_method": {"known_error": "On compounds with a large volume per atom in our tests, it missed measured formation enthalpies by 0.06 eV per atom and volumes by 1.7% on average. Its competing phases and elements may have used any of our builds. Put on one zero, their energies agreed within 0.13 meV per atom in nine of ten, but about one magnetic run in fifty ended in another state."}}, "run_times": {"relaxation_and_ground_state": ["The learned potential PET-MAD, first guess at the structure, which DFT may not use (12 atoms): 11 s on 4 vCPUs (Intel Xeon).", "Our DFT code, r²SCAN+rVV10 single point, 2 runs (12 atoms): 16 s (48 k-points, light settings) and 21 s (24 k-points, spin-polarised) on 4 vCPUs (Intel Xeon).", "Our DFT code, r²SCAN+rVV10 single point, 17 runs (spin-polarised, light settings): from 7 s (12 atoms, 48 k-points) to 21 s (24 atoms, 24 k-points) on 16 vCPUs (Intel Xeon), summing to 3.9 min.", "Our DFT code, r²SCAN+rVV10 relaxation, 6 runs (spin-polarised): from 35 s (12 atoms, 100 k-points, 8 steps) to 2.9 min (48 atoms, 70 k-points, 6 steps) on 16 vCPUs (Intel Xeon), summing to 7.2 min.", "Our DFT code, r²SCAN+rVV10 single point with band energies, 3 runs (12 atoms, 280 k-points, spin-polarised): from 38 s (bands at 10 k-points) to 73 s (bands at 197 k-points) on 16 vCPUs (Intel Xeon), summing to 2.6 min.", "Our DFT code, r²SCAN+rVV10 single point with density of states (12 atoms, 48 k-points, 384-point k-mesh for the density of states, spin-polarised): 20 s on 16 vCPUs (Intel Xeon).", "Our DFT code, r²SCAN+rVV10+SOC single point with density of states (12 atoms, 48 k-points, 384-point k-mesh for the density of states): 1.7 min on 16 vCPUs (Intel Xeon).", "Together these used 4.3 vCPU-hours."]}}